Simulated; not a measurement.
{"formula": "ZrS2", "space_group": "P6_3mc", "property": "point defect", "of": {"defect": "interstitial Zr"}, "method": {"name": "HSE06 supercell at one k-point, with the atoms held where r²SCAN+rVV10 left them after a search in PBEsol, and corrected for its size", "program": "VASP 6.6.1, with our DFT code for the band gap and the permittivities, and pydefect 0.10.1 for the correction"}, "notes": ["Charges from +4 to +2 were calculated, in a supercell of 54 atoms whose images lie 11.0 Å apart. There, at one mean-value k-point, away from Γ, VASP relaxed twelve defect structures with PBEsol, and then, with r²SCAN+rVV10, the best at each charge that the defect held. A relaxation stops, often at its first step in the second functional, once it is predicted to gain under 4 meV more in the first or 8 meV in the second, and that gain is counted. One that runs out of steps may have up to 50 meV left. The size correction (after Kumagai and Oba) uses a static permittivity of 5 to 43 by axis.", "Where Zr has a partly filled d or f shell, its levels are less sure, since its structures and spins come from semilocal functionals, and a hybrid too can misplace such a shell.", "Only its likeliest places were calculated, so a lower one may have been missed. Only the nearest neighbours are listed, so longer bonds may be left out.", "The remaining notes are on the crystal's structure and ground state.", "The gap in r²SCAN+rVV10 is typically 20 to 30% too narrow, by our tests."], "caution": "Some of these results are doubtful; see the notes after them.", "values": {"host_band_gap_eV": 1.78, "stable_charges": null, "transition_levels": [{"charges": "+4/+3", "above_valence_band_eV": null, "below_conduction_band_eV": null}, {"charges": "+3/+2", "above_valence_band_eV": null, "below_conduction_band_eV": null}, {"charges": "+2/+1", "above_valence_band_eV": null, "below_conduction_band_eV": null}, {"charges": "+1/0", "above_valence_band_eV": null, "below_conduction_band_eV": null}]}, "structure": {"cell": {"a": 3.677, "c": 11.854}, "sites": [["Zr", "2b", "1/3", "2/3", 0], ["S", "2a", 0, 0, 0.1216], ["S", "2b", "1/3", "2/3", 0.3785]], "relaxed_in": "r²SCAN+rVV10", "starting_structure": "a calculated one from the Open Quantum Materials Database"}, "ground_state": {"method": "r²SCAN+rVV10", "program": "our DFT code", "energy_above_hull_meV_per_atom": 0, "magnetic_order": "none"}, "notes_on_the_results": {"notes": ["VASP then ran HSE06 on two of the defect's structures and on the perfect cell, with the atoms held. Those are the states that were stable in r²SCAN or might become so, with any other spin that lay lowest in PBEsol but that neither of the two could hold, and the hybrid hasn't tested any other charge. The valence-band top is the perfect cell's highest level, moved by r²SCAN's step from its k-point to the true top, and the gap of 1.8 eV is HSE06's by our DFT code.", "As the Fermi level rises through the gap, the defect's charge seems to go from +4 to +3, then +2, then +1, then 0. (+4/+3) isn't settled: at a charge of +3, no state was found that holds its electron, but with a calculated band mass of 0.76 free-electron masses that would be bound too tightly for a hydrogen-like model. (+3/+2) isn't settled: at a charge of +3, no state was found that holds its electron, but with a calculated band mass of 0.76 free-electron masses that would be bound too tightly for a hydrogen-like model. (+2/+1) isn't settled: at a charge of +2, a further electron may well be held like the one before it, but this method can't show by how much. (+1/0) isn't settled: at a charge of +1, a further electron may well be held like the one before it, but this method can't show by how much. It isn't known whether the defect can turn negative.", "Counting from the valence-band top, the study from r²SCAN+rVV10's energies, in the same gap, has (+4/+3) not settled; (+3/+2) not settled; (+2/+1) not settled; (+1/0) not settled. Not all of that study's levels are settled.", "At a charge of +4, it has 6 S at 2.52 to 2.59 Å.", "These further numbers aren't settled. By HSE06's own states, at +4 and +3, (+4/+3) lies 0.00 eV inside the conduction band. The energy of so spread an electron depends on the cell. At its one k-point, the perfect crystal's lowest empty level lies 0.19 eV above the conduction-band bottom, and the electron gains up to 0.10 eV by exchange with itself."], "on_the_method": {"known_error": "This sort of defect wasn't checked systematically, but donors' levels deeper than 0.1 eV were 0.3 eV from measured ones on average, and anion vacancies' 0.5 eV."}}, "run_times": {"this_property": ["Our DFT code, r²SCAN single point, 2 runs (6 atoms): 6 s (72 k-points) and 8 s (400 k-points) on 4 vCPUs (AMD EPYC).", "Our DFT code, r²SCAN single point with band energies, 4 runs (6 atoms): from 6 s (72 k-points, bands at 24 k-points) to 9 s (72 k-points, bands at 64 k-points) on 4 vCPUs (AMD EPYC), summing to 30 s.", "Our DFT code, HSE06 single point with band energies (6 atoms, 192 k-points, bands at 1 k-point): 22 s on 16 vCPUs (AMD EPYC).", "Our DFT code, r²SCAN DFPT Γ-point phonons, permittivity and Born charges with their ground state (6 atoms, 192 k-points, 576-point k-mesh for the density and further k-points of its own for the field's response): 22 s on 16 vCPUs (AMD EPYC).", "pydefect, finite-size charge corrections, 18 runs: 2 to 4 s each on 4 vCPUs (AMD EPYC), summing to 47 s.", "Its runs, timed or not, include those on the perfect crystal, and the semilocal search for the defect's structures."]}}